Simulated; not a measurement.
{"series": "hfac* + NH3* → Hhfac* + NH2* (Hhfac is hexafluoroacetylacetone (enol), C5H2O2F6) (hfac is hexafluoroacetylacetonate, C5HO2F6), on the clean faces of conductors", "what_changes": "the face", "about": "These values are gathered from the members' own records, and the series may have further members that aren't given here. A pair of members is compared in the methods that have both. The methods disagree on it if two put it in opposite orders, each by more than any stated margin, and it's otherwise too close to tell if one is within that margin. Signs are counted likewise. A percentage is null where the mean size is within the margin. Agreement between methods doesn't show that they're right.", "quantities": [{"quantity": "the reaction's energy, in eV", "methods_and_checks": ["Plane-wave PAW DFT. rev-vdW-DF2 made the structures and vibrations, from starts that learned potentials proposed, and r²SCAN+rVV10, optB88-vdW and RPBE are single points on those structures. optB88-vdW is close kin to rev-vdW-DF2, so their agreement shows little, and RPBE has no dispersion, so it binds large fragments too weakly. A star marks what is adsorbed. Each fragment is alone in its cell on a clean face, where a film that grows is crowded and rough. Energies are electronic, with no zero-point energy unless they say so. Against 9 binding energies of H, O and small molecules on Ru, Rh and Ir, derived from measurements, the mean absolute error was 0.33 eV (29% of the mean size) in rev-vdW-DF2, 0.49 (43%) in r²SCAN+rVV10, 0.33 (29%) in optB88-vdW and 0.29 (25%) in RPBE. In rev-vdW-DF2, all of them were too strong. RPBE's error is mostly that of NH₃ and two alkanes, which it binds too weakly or not at all. In rev-vdW-DF2, 7 differences between them of over 0.2 eV (0.61 on average) were 25% off, and 100% had the right sign. So rev-vdW-DF2 missed our pass mark (0.2 eV and 25%, with differences under 50% off and 85% right in sign). Trends between faces are barely tested. No measured case had a halogen, a precursor or a large ligand, or was on Mo or a compound."], "members": [{"member": "Cu(111)", "rev-vdW-DF2": 0.65, "r²SCAN+rVV10": 0.9, "optB88-vdW": 0.67, "RPBE": 0.33}, {"member": "Ir(100)", "rev-vdW-DF2": -0.21, "r²SCAN+rVV10": -0.26, "optB88-vdW": -0.17, "RPBE": -0.01}, {"member": "Ir(111)", "rev-vdW-DF2": 0.27, "r²SCAN+rVV10": 0.28, "optB88-vdW": 0.32, "RPBE": 0.36}, {"member": "Ir(211)", "rev-vdW-DF2": -0.2, "r²SCAN+rVV10": -0.3, "optB88-vdW": -0.18, "RPBE": 0.01}, {"member": "Rh(100)", "rev-vdW-DF2": -0.18, "r²SCAN+rVV10": -0.22, "optB88-vdW": -0.14, "RPBE": 0.03}, {"member": "Rh(111)", "rev-vdW-DF2": 0.2, "r²SCAN+rVV10": 0.19, "optB88-vdW": 0.24, "RPBE": 0.3}, {"member": "Rh(211)", "rev-vdW-DF2": -0.2, "r²SCAN+rVV10": -0.17, "optB88-vdW": -0.2, "RPBE": -0.47}, {"member": "Ru(0001)", "rev-vdW-DF2": 0.29, "r²SCAN+rVV10": 0.32, "optB88-vdW": 0.31, "RPBE": 0.36}], "agreement": {"margin": 0.05, "all methods but RPBE": {"on_each_member's_sign": {"agree": 8, "disagree": 0}, "on_each_pair's_order": {"agree": 21, "disagree": 0, "too_close_to_tell": 7}}, "all methods": {"on_each_member's_sign": {"agree": 5, "disagree": 0, "too_close_to_tell": 3}, "on_each_pair's_order": {"agree": 18, "disagree": 2, "too_close_to_tell": 8}}, "r²SCAN+rVV10 against rev-vdW-DF2": {"on_each_member's_sign": {"agree": 8, "disagree": 0}, "on_each_pair's_order": {"agree": 21, "disagree": 0, "too_close_to_tell": 7}, "mean_difference": 0.015, "mean_absolute_difference_as_percent_of_the_mean_size": 23.6, "mean_absolute_difference_in_changes_between_members_as_percent_of_their_mean_size": 30.0}, "optB88-vdW against rev-vdW-DF2": {"on_each_member's_sign": {"agree": 8, "disagree": 0}, "on_each_pair's_order": {"agree": 21, "disagree": 0, "too_close_to_tell": 7}, "mean_difference": 0.0287, "mean_absolute_difference_as_percent_of_the_mean_size": 10.5, "mean_absolute_difference_in_changes_between_members_as_percent_of_their_mean_size": 5.2}, "RPBE against rev-vdW-DF2": {"on_each_member's_sign": {"agree": 5, "disagree": 0, "too_close_to_tell": 3}, "on_each_pair's_order": {"agree": 18, "disagree": 0, "too_close_to_tell": 10}, "mean_difference": 0.0362, "mean_absolute_difference_as_percent_of_the_mean_size": 66.8, "mean_absolute_difference_in_changes_between_members_as_percent_of_their_mean_size": 63.5}}}, {"quantity": "the barrier, as the rise from the reactants to the highest of them, the top and the products, in eV", "methods_and_checks": ["Plane-wave PAW DFT. rev-vdW-DF2 made the structures and vibrations, from starts that learned potentials proposed, and r²SCAN+rVV10, optB88-vdW and RPBE are single points on those structures. optB88-vdW is close kin to rev-vdW-DF2, so their agreement shows little, and RPBE has no dispersion, so it binds large fragments too weakly. A star marks what is adsorbed. Each fragment is alone in its cell on a clean face, where a film that grows is crowded and rough. Energies are electronic, with no zero-point energy unless they say so. Against 15 barriers of small molecules on Ru, Rh, Ir and NiAl, derived from measurements (three are those of functionals that match molecular beams, one of them RPBE), the mean absolute error was 0.41 eV (46% of the mean size) in rev-vdW-DF2, 0.50 (55%) in r²SCAN+rVV10, 0.35 (39%) in optB88-vdW and 0.16 (18%) in RPBE. On average rev-vdW-DF2 put the 7 from the gas 0.56 eV (77%) too low, the 5 splittings on the surface 0.29 eV (31%) too low and the 3 recombinations 0.28 eV (22%) too high. In rev-vdW-DF2, 29 differences between them of over 0.2 eV (0.87 on average) were 58% off, and 86% had the right sign. So rev-vdW-DF2 missed our pass mark (0.2 eV and 25%, with differences under 50% off and 85% right in sign). RPBE met it. Trends between faces are barely tested. No measured case had a halogen, a precursor or a large ligand, or was on Mo or a silicide."], "members": [{"member": "Cu(111)", "note": "The minimum just before the top, with the reactants side by side, lies 0.29 eV below them apart, so the barrier from there is that much higher.", "rev-vdW-DF2": 0.82, "r²SCAN+rVV10": 1.0, "optB88-vdW": 0.83, "RPBE": 0.69}, {"member": "Ir(100)", "note": "The minimum just before the top, with the reactants side by side, lies 0.21 eV below them apart, so the barrier from there is that much higher.", "rev-vdW-DF2": 0.9, "r²SCAN+rVV10": 0.93, "optB88-vdW": 0.9, "RPBE": 1.01}, {"member": "Ir(111)", "note": "The minimum just before the top, with the reactants side by side, lies 0.33 eV below them apart, so the barrier from there is that much higher.", "rev-vdW-DF2": 0.77, "r²SCAN+rVV10": 0.83, "optB88-vdW": 0.75, "RPBE": 0.82}, {"member": "Ir(211)", "note": "The minimum just before the top, with the reactants side by side, lies 0.18 eV below them apart, so the barrier from there is that much higher.", "rev-vdW-DF2": 1.19, "r²SCAN+rVV10": 1.26, "optB88-vdW": 1.18, "RPBE": 1.21}, {"member": "Rh(100)", "note": "The minimum just before the top, with the reactants side by side, lies 0.23 eV below them apart, so the barrier from there is that much higher.", "rev-vdW-DF2": 0.71, "r²SCAN+rVV10": 0.71, "optB88-vdW": 0.73, "RPBE": 0.88}, {"member": "Rh(111)", "note": "The minimum just before the top, with the reactants side by side, lies 0.30 eV below them apart, so the barrier from there is that much higher.", "rev-vdW-DF2": 0.83, "r²SCAN+rVV10": 0.87, "optB88-vdW": 0.83, "RPBE": 0.89}, {"member": "Rh(211)", "note": "The minimum just before the top, with the reactants side by side, lies 0.12 eV below them apart, so the barrier from there is that much higher.", "rev-vdW-DF2": 0.95, "r²SCAN+rVV10": 0.96, "optB88-vdW": 0.94, "RPBE": 1.03}, {"member": "Ru(0001)", "note": "The minimum just before the top, with the reactants side by side, lies 0.19 eV below them apart, so the barrier from there is that much higher.", "rev-vdW-DF2": 0.85, "r²SCAN+rVV10": 0.88, "optB88-vdW": 0.84, "RPBE": 0.96}], "agreement": {"margin": 0.05, "all methods but RPBE": {"on_each_member's_sign": {"agree": 8, "disagree": 0}, "on_each_pair's_order": {"agree": 17, "disagree": 1, "too_close_to_tell": 10}}, "all methods": {"on_each_member's_sign": {"agree": 8, "disagree": 0}, "on_each_pair's_order": {"agree": 15, "disagree": 6, "too_close_to_tell": 7}}, "r²SCAN+rVV10 against rev-vdW-DF2": {"on_each_member's_sign": {"agree": 8, "disagree": 0}, "on_each_pair's_order": {"agree": 18, "disagree": 1, "too_close_to_tell": 9}, "mean_difference": 0.0525, "mean_absolute_difference_as_percent_of_the_mean_size": 6.0, "mean_absolute_difference_in_changes_between_members_as_percent_of_their_mean_size": 36.7}, "optB88-vdW against rev-vdW-DF2": {"on_each_member's_sign": {"agree": 8, "disagree": 0}, "on_each_pair's_order": {"agree": 21, "disagree": 0, "too_close_to_tell": 7}, "mean_difference": -0.0025, "mean_absolute_difference_as_percent_of_the_mean_size": 1.1, "mean_absolute_difference_in_changes_between_members_as_percent_of_their_mean_size": 9.3}, "RPBE against rev-vdW-DF2": {"on_each_member's_sign": {"agree": 8, "disagree": 0}, "on_each_pair's_order": {"agree": 19, "disagree": 2, "too_close_to_tell": 7}, "mean_difference": 0.0588, "mean_absolute_difference_as_percent_of_the_mean_size": 10.4, "mean_absolute_difference_in_changes_between_members_as_percent_of_their_mean_size": 60.8}}}]}